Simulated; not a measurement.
{"film": "amorphous In–Ga–Zn oxide (In:Ga:Zn = 2:1:3)", "defect": "an oxygen vacancy", "method": "Plane-wave PAW DFT in VASP 6.6.1, with the potentials In_d, Ga_d_GW, Zn, O and H, at 450 eV, in a periodic amorphous cell of about 72 metal atoms, made self-consistent at the one k-point (¼, ¼, ¼). Each run begins with a rough one in PBEsol, which in a charged cell gives a BRMIX warning, as it starts from neutral atoms. Every run is a single point at a structure that r²SCAN relaxed in our DFT code, in a cell that a learned potential had quenched. A defect's structure is a minimum from a search about one site. It needn't be the lowest there, nor its charge the stable one. The cell has one defect for about 100 O, and a uniform background cancels any charge. Its O are matched to the perfect film's by the least movement, which also names any vacant site, and a distance from the defect is from the nearest of that site and its H. r²SCAN and LAK are meta-GGAs, and HSE06 is a screened hybrid. A quadrupole coupling, as NMR sees it, is C_Q = eQV_zz/h, where V_zz is the largest principal value in size of the electric field gradient at the nucleus, with the atoms at rest and no spin. η is that tensor's asymmetry, from 0 to 1, and near 1 the sign of C_Q means little. Q is 2.85783 for ²H, −25.58 for ¹⁷O, 772 for ¹¹⁵In, 107 for ⁷¹Ga and 122 for ⁶⁷Zn, in mb (Pyykkö, Mol. Phys. 116, 1328, 2018), the last good to 8%. The cores are frozen, so their polarisation is left out. The atoms described are any H, any hydroxyl's O, the nearest metal to any H on metal and, where electrons are trapped, the nearby metal or pair of metals whose spheres gain most s electrons in r²SCAN. Beside an H, those must also match the metals that hold the electrons in our DFT code. If that leaves no O or no metal, the most changed one is added, which is that within 4 Å whose 1s level the defect moves most, up or down. In, Ga and Zn count as bonded to O within 2.65, 2.35 and 2.5 Å, and to H within 2.45, 2.2 and 2.25, and H to O within 1.3.", "film's_making": "The film is modelled by 7 cubic, periodic and stoichiometric cells of 162 atoms, with no surface and no hydrogen of their own. A learned potential cooled each from a melt, at 10 K/ps from 1,900 to 700 K, at no pressure. 3 more of this film's cells were dropped for beginning to crystallise. r²SCAN relaxed the cells to zero pressure, though a cube keeps a shear stress of about 1 GPa, and aged them: it put a vacancy (neutral, and +2) or a proton at each O, or a hydride beside each metal atom, relaxed, undid that and relaxed again, and kept any form that was over 0.04 eV lower with no O–O or metal–metal bond. A wider search can still find lower ones. A sputtered or ALD film isn't made so, and its structure may differ.", "known_errors": "Against PySCF's r²SCAN with all electrons in 11 small molecules, the gradients at In, Ga and Zn were on average 10 to 12% too small with the usual potentials, and 2 to 4% with semicore ones, which free the next s and p shells. With either they were about 4% too small at O, and 3% too large at H. In four cells of amorphous InGaZnO₄, semicore potentials raised In's by 10%, Ga's by 9% and Zn's by 4%. No value here is corrected for that. In five defects' cells with the usual potentials, a cutoff of 600 eV or four k-points moved an element's in r²SCAN by under 1% on average. No larger cell was tried, and no second code has repeated a film.", "lab_check": "Against seven measured couplings of Zn, Ga and O in crystalline oxides and hydroxides, r²SCAN's median miss was 20%, which misses our bar of 15%, LAK's 20% and HSE06's 18%. r²SCAN's were 20 to 26% too small at three Ga, 43% at the one Zn, and up to 17% too large at three O. With semicore potentials, which we tried afterwards, its median miss was 18%. We found none at In or H, or in a film.", "series": "Quadrupole couplings: oxygen vacancies in amorphous In–Ga–Zn oxide (In:Ga:Zn = 2:1:3)", "cell": {"name": "cell 6, site 121", "atoms_with_no_defect": "In24 Ga12 Zn36 O90", "side_Å": 12.56, "film's_density_g/cm³": 6.06}, "charge": "0", "metals_about_the_vacant_site_in_the_perfect_film": "In2Zn", "atoms_within_4_Å_of_the_defect_or_described_below,_by_their_numbers_in_this_cell,_xyz_in_Å": "the vacant site: 0.00 0.00 0.00; Zn 47: -0.81 -0.67 0.71; In 12: 1.12 -1.50 -0.85; O 86: -1.07 1.37 1.18; In 1: -0.48 1.86 -1.03; O 96: 1.45 2.33 -0.31; O 103: -1.14 0.30 -2.51; O 113: -2.67 -0.87 -0.06; Ga 27: -0.01 0.94 2.75; O 89: -0.77 -0.91 2.68; O 104: 2.90 -0.55 0.14; O 138: 1.69 -0.22 -2.50; Ga 31: -2.08 -1.19 -1.85; O 85: 1.22 -2.82 0.96; Zn 70: 2.80 1.18 -1.18; O 151: -0.97 -2.69 -1.86; Zn 69: 1.42 -1.76 2.62; O 156: 1.70 0.15 3.04; O 125: -2.49 2.37 -0.95; In 21: -3.35 1.24 0.56; Zn 41: 3.31 0.28 1.90; Ga 30: 1.97 3.04 1.31; O 77: 0.61 2.87 2.56", "about_this_form": ["In r²SCAN this form's highest filled level lies 0.3 to 0.7 eV under the conduction edge. ", "The perfect film here is a lower form of the cell, to which the search for this defect led."], "nuclei": [{"nucleus": "¹⁷O of atom 86", "is": "the most changed O within 4 Å", "neighbours_(and_how_many_O_each_metal_has)": "Ga at 1.95 Å (5 O), Zn at 2.11 Å (3 O), In at 2.34 Å (5 O), In at 2.36 Å (6 O), In at 2.46 Å (5 O)", "from_the_defect_Å": 2.1, "in_the_perfect_film": "Ga at 1.91 Å (5 O), Zn at 2.07 Å (4 O), Zn at 2.08 Å (5 O), In at 2.31 Å (6 O), In at 2.43 Å (6 O)", "moved_from_there_Å": 1.22, "in_the_perfect_film_in_r²SCAN": {"C_Q_MHz": 4.11, "η": 0.61}, "C_Q_MHz": {"r²SCAN": -2.16, "LAK": -2.13, "HSE06": -2.31}, "η": {"r²SCAN": 0.93, "LAK": 0.82, "HSE06": 0.84}}, {"nucleus": "¹¹⁵In of atom 12", "is": "a metal with a share of the trapped electrons", "neighbours": "O at 2.16, 2.17, 2.25, 2.26 and 2.61 Å; nearest metal Zn at 2.62 Å", "from_the_defect_Å": 2.06, "in_the_perfect_film": "O at 2.11, 2.13, 2.16, 2.18, 2.27 and 2.38 Å; nearest metal Ga at 2.95 Å", "moved_from_there_Å": 0.09, "s_electrons_gained_in_r²SCAN": 0.12, "in_the_perfect_film_in_r²SCAN": {"C_Q_MHz": 229, "η": 0.41}, "C_Q_MHz": {"r²SCAN": 261, "LAK": 267, "HSE06": 277}, "η": {"r²SCAN": 0.7, "LAK": 0.78, "HSE06": 0.74}}, {"nucleus": "⁶⁷Zn of atom 47", "is": "a metal with a share of the trapped electrons", "neighbours": "O at 1.98, 2.02 and 2.11 Å; nearest metal In at 2.62 Å", "from_the_defect_Å": 1.27, "in_the_perfect_film": "O at 1.91, 1.93, 1.95 and 2.07 Å; nearest metal Ga at 2.65 Å", "moved_from_there_Å": 0.75, "s_electrons_gained_in_r²SCAN": 0.08, "in_the_perfect_film_in_r²SCAN": {"C_Q_MHz": 25.5, "η": 0.71}, "C_Q_MHz": {"r²SCAN": 19.2, "LAK": 20.3, "HSE06": 20.2}, "η": {"r²SCAN": 0.68, "LAK": 0.73, "HSE06": 0.73}}], "other_atoms_within_4_Å": {"columns": "the atom (and its neighbours), its distance from the defect in Å, C_Q in MHz in the perfect film in r²SCAN, the same here in r²SCAN, LAK and HSE06, and η here in r²SCAN", "rows": ["In 1 (5 O) 2.18 230 -257 -255 -271 0.58", "O 96 (InGaZn2) 2.76 -2.72 4.28 4.07 4.45 0.91", "O 103 (In2GaZn) 2.77 -3.69 3.35 3.20 3.46 0.93", "O 113 (InGaZn2) 2.81 2.89 2.07 2.04 2.25 0.25", "Ga 27 (5 O) 2.91 -14.4 9.4 9.5 9.9 0.31", "O 89 (InGaZn2, was In2GaZn2) 2.93 4.33 4.57 4.36 4.72 0.54", "O 104 (InGaZn2) 2.95 1.73 2.00 1.93 2.05 0.58", "O 138 (In2Zn2) 3.03 3.54 3.73 3.49 3.90 0.40", "Ga 31 (4 O) 3.03 -9.7 9.7 9.6 9.9 0.92", "O 85 (InGaZn2) 3.22 1.72 2.04 2.07 2.20 0.23", "Zn 70 (5 O) 3.26 33.1 28.4 29.0 28.4 0.52", "O 151 (InGaZn2) 3.41 3.05 -3.01 -2.88 -3.16 0.84", "Zn 69 (5 O) 3.46 14.8 17.0 17.3 17.4 0.65", "O 156 (GaZn3) 3.48 -3.41 -2.82 -2.73 -2.94 0.74", "O 125 (In2Zn, was In3Zn) 3.57 2.66 4.46 4.13 4.65 0.18", "In 21 (6 O) 3.61 244 -220 -218 -232 0.57", "Zn 41 (4 O) 3.82 19.3 20.9 21.3 21.0 0.42", "Ga 30 (4 O) 3.85 -10.3 -7.6 -7.6 -7.9 0.88", "O 77 (InGa3, was InGa2) 3.89 4.96 2.79 2.66 2.88 0.42"]}, "run_times": ["r²SCAN ground state, with core levels and field gradients, in VASP, 2 runs (161 to 162 atoms): 656 to 845 s each on 16 vCPUs (AMD EPYC).", "LAK ground state, with core levels and field gradients, in VASP (161 atoms): 792 s on 16 vCPUs (AMD EPYC).", "HSE06 ground state, with core levels and field gradients, in VASP (161 atoms): 2,710 s on 16 vCPUs (Intel Xeon)."]}